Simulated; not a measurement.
{"formula": "LiAl(PO4)(OH)", "space_group": "P-1", "property": "the electronic and static permittivities, Born charges and optical vibrations at Γ", "method": {"name": "the dielectric response, starting from the crystal as relaxed in revPBE+D3", "program": "our DFT code", "run_in": "revPBE+D3", "as_run": ["Our DFT code calculated the response to a field and the vibrations at Γ by perturbation theory in revPBE+D3, for the relaxed crystal."], "by_quantity": ["birefringence: revPBE+D3, of the electrons alone, at long wavelengths; in size", "refractive index: revPBE+D3, of the electrons alone, at long wavelengths"], "in_general": "Perturbation theory gives the electronic permittivity and, except in most magnets, the Born charges. Where it can't take the ground state's functional, another stands in. Harmonic vibrations give the ions' part. Against measurements, r²SCAN's electronic permittivity was typically 5% off (HSE06's 2%), at worst 31% high or 66% low, and the top frequency 3%. Across 120 crystals, r²SCAN's static permittivity was typically 4% off below 20, and 21% above. Our DFT code gives the electrons' response and force constants. A repeat uses VASP. Our own scripts take slopes where runs give only forces or Berry phases, impose symmetry and sum rules, find the modes, and apply Gonze and Lee's formulas."}, "notes": ["Our DFT code calculated the response to a field and the vibrations at Γ by perturbation theory in revPBE+D3, for the relaxed crystal."], "values": {"electronic_permittivity": 2.77, "static_permittivity": 7.3, "refractive_index": 1.663, "birefringence": 0.033, "lowest_optical_vibration_at_Γ_in_cm⁻¹": 137, "highest_vibration_at_Γ_without_the_longitudinal_shift_in_cm⁻¹": 3415, "highest_vibration_at_Γ_with_the_longitudinal_shift_in_cm⁻¹": 3445}, "structure": {"cell": {"a": 5.026, "b": 5.214, "c": 7.024, "alpha": 106.51, "beta": 109.13, "gamma": 98.22}, "sites": [["Li", "2i", 0.255, 0.6124, 0.187], ["Al", "1a", 0, 0, 0], ["Al", "1b", 0, 0, 0.5], ["H", "2i", 0.3464, 0.0745, 0.348], ["P", "2i", 0.325, 0.6408, 0.7675], ["O", "2i", 0.113, 0.6682, 0.8871], ["O", "2i", 0.1431, 0.9612, 0.2754], ["O", "2i", 0.2652, 0.7894, 0.6023], ["O", "2i", 0.3074, 0.3313, 0.6608], ["O", "2i", 0.3575, 0.2366, 0.0654]], "relaxed_in": "revPBE+D3", "starting_structure": "a measured one from the Crystallography Open Database"}, "notes_on_the_results": {"notes": ["Electronic permittivity ε∞, with the ions held: principal values of 2.72, 2.75 and 2.83, with a mean of 2.77. Well below the gap and above the vibrations, the mean gives a refractive index of 1.663, and the birefringence is 0.033.", "Born charges in e, as means over directions, with their range over an element's sites: Li +1.11, Al +3.13 to +3.26, H +0.57, P +3.39, O −1.71 to −1.50.", "Static permittivity, with the ions free and the cell held: principal values of 6.62, 7.30 and 7.96, with a mean of 7.30. Of the 4.53 that the ions add to the mean, 0.58 comes from the vibration at 444 cm⁻¹ (kinetic energy 47% O, 39% Al and 10% Li), 0.47 from that at 455 cm⁻¹ (59% O and 32% Al) and 0.43 from that at 359 cm⁻¹ (58% Al and 38% O). The lowest vibration that adds 0.1 or more is at 190 cm⁻¹ (71% O, 16% Li and 10% Al), and adds 0.16. The polar vibrations' mean frequency, weighted by what each adds and taken over inverse squares, is 365 cm⁻¹. That leaves out those under 190 cm⁻¹, which together add only 0.07.", "Optical vibrations at Γ, without the longitudinal shift, run from 137 to 3415 cm⁻¹, and number 51. The lowest one's kinetic energy is 88% O, and the highest one's 94% H. With the field that a long polar wave brings, the highest frequency in any direction is 3445 cm⁻¹."]}, "run_times": {"this_calculation": ["Our DFT code, revPBE+D3 DFPT Γ-point phonons, permittivity and Born charges with their ground state (18 atoms, 72 k-points, further k-points of its own for the field's response): 20 s on 16 vCPUs (AMD EPYC)."]}}